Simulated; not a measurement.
{"formula": "SrGaAlS4", "space_group": "P4/nbm", "property": "point defect", "of": {"defect": "Sr vacancy"}, "method": {"name": "r²SCAN supercell at one k-point, searched from several starting structures in PBEsol, corrected for its size, and set against HSE06's band edges", "program": "VASP 6.6.1, with our DFT code for the band edges and the permittivity, and pydefect 0.10.1 for the correction"}, "notes": ["Charges from +4 to −2 were calculated, in a supercell of 56 atoms whose images lie 11.9 Å apart. There, at one mean-value k-point, away from Γ, VASP relaxed 41 defect structures with PBEsol, and then, with r²SCAN, the best at each charge that the defect held. A relaxation stops, often at its first step in the second functional, once it is predicted to gain under 4 meV more in the first or 8 meV in the second, and that gain is counted. One that runs out of steps may have up to 50 meV left. The size correction (after Kumagai and Oba) uses a static permittivity of 7.9 to 9.5 by axis.", "Only the nearest neighbours are listed, so longer bonds may be left out.", "The remaining notes are on the crystal's structure and ground state.", "The gap in r²SCAN is typically 20 to 30% too narrow, by our tests."], "caution": "Some of these results are doubtful; see the notes after them.", "values": {"stable_charges": null, "transition_levels": null, "formation_energy_with_fermi_level_at_valence_band_top_eV": null, "formation_energy_with_fermi_level_in_mid_gap_eV": null}, "structure": {"origin_choice": 2, "cell": {"a": 7.487, "c": 5.948}, "sites": [["Sr", "2a", 0.25, 0.25, 0], ["Ga", "2d", 0.75, 0.25, 0.5], ["Al", "2c", 0.75, 0.25, 0], ["S", "8m", 0.0873, 0.9127, 0.2445]], "relaxed_in": "r²SCAN", "starting_structure": "a calculated one, made by putting other elements into a structure from the Materials Project or the Crystallography Open Database and relaxing it with the learned potential PET-OMat"}, "ground_state": {"method": "r²SCAN", "program": "our DFT code", "energy_above_hull_meV_per_atom": 21, "magnetic_order": "none"}, "notes_on_the_results": {"notes": ["The band edges are HSE06's, by our DFT code, 3.7 eV apart. Aligned by the mean electrostatic potential, HSE06's valence-band top lies 0.42 eV below r²SCAN's, and its conduction-band bottom 0.22 eV above r²SCAN's, whose gap is 3.11 eV with the supercell's settings. Unless it is said below, a deep level stays put while those edges move, so its depth changes by that edge's shift.", "The defect's levels aren't settled, since at a charge of +3 the whole cell rearranged. Started from the same rearrangement, the perfect supercell gains nothing that matters in PBEsol, so the rearrangement is the defect's own, and reaches too far for this cell.", "The study goes on without counting those runs of the defect, so none of the numbers below is settled. As the Fermi level rises through the gap, the defect's charge goes from +2 to 0, then −1, then −2. (+2/0) isn't settled: at a charge of +1, no state was found that holds its electron, but with a calculated band mass of 0.4 free-electron masses that would be bound too tightly for a hydrogen-like model. Whatever that state's energy, the charges +2 and 0 cross 0.56 eV above the valence-band top and 3.18 eV below the conduction-band bottom. The charge of 0 may not be stable at all, since the state at a charge of +1 may lie lower. (0/−1) isn't settled: it comes out 0.84 eV above the valence-band top and 2.91 eV below the conduction-band bottom, but would move towards the trapped hole's level by as much as that one is too deep. The crossing (0/−2) doesn't depend on that, and lies 1.00 eV above the valence-band top. (−1/−2) lies 1.15 eV above the valence-band top and 2.59 eV below the conduction-band bottom: its hole traps itself on a single S (one with 1 Al, 1 Ga and 1 Sr neighbours). That comes from the closed shell's own orbital, counted from the band edge, which avoids the self-interaction that spreads such a carrier. This level moves with that edge, so HSE06's shift is no part of its depth.", "At a charge of −2, its 8 nearest S (at first 3.16 Å away) move about 0.05 Å outwards, and its 4 nearest Al (at first 3.74 Å away) move about 0.1 Å inwards. At a charge of 0, its 8 nearest S (at first 3.16 Å away) move by up to 0.1 Å outwards and 0.3 Å inwards, and its 4 nearest Al (at first 3.74 Å away) move about 0.1 Å inwards, and two S have formed a bond of 2.12 Å. At a charge of +2, one S atom nearby moves 1.7 Å, and then has 1 S at 2.12 Å, 1 Al at 2.40 Å and 1 Ga at 2.53 Å, and 4 atoms have between them formed 2 S–S bonds of 2.12 Å. At a charge of −1 the defect has the trapped hole. 70% of its orbital is on one S. The S's bond to Al, of 2.24 Å, lengthens by 0.07 Å, its bond to Ga, of 2.26 Å, lengthens by 0.10 Å, and its bond to Sr, of 3.08 Å, lengthens by 0.16 Å.", "Formation energy, not settled: 0.98 eV with the Fermi level in mid-gap (1.61 eV at the valence-band top and −2.76 eV at the conduction-band bottom), under the conditions of growth that favour the defect most, with a chemical potential, counted from the element at 0 K, of −5.59 eV for Sr, in equilibrium with elemental S, solid SrGa₂S₄ from the Materials Project and solid Ga₂S₃ from the Materials Project. Under the conditions that favour it least, it costs 2.23 eV more. Where the energy is below zero, the defect would form until it had moved the Fermi level. These energies put the crystal 21 meV per atom above its competing phases of other formulas, which is within the functional's error, so it is taken as level with them, which narrows the chemical potentials' range or fixes them.", "At a charge of −1 the defect can capture an electron from the conduction-band bottom, which frees 2.59 eV. Its luminescence isn't settled, since its levels aren't, so these numbers are only for information. The atoms then move, by 3.7 amu^½ Å in mass-weighted distance, and give 0.57 eV to phonons, so the emission peaks at 2.02 eV. Of that relaxation, 0.17 eV is the correction for the cell's size, mostly for the ions' polarisation beyond it. The motion and its forces are only those within the cell. By the forces that set off that motion, the phonons' mean energy is 35 meV, and so the Huang–Rhys factor is 16. That makes the band 0.33 eV wide at half its height in the cold, and 0.43 eV at 300 K. The two states' parabolas cross 1.8 eV up, which is the classical barrier to capture without light. Any error in HSE06's gap passes into these energies.", "At a charge of +4, +3, +2, +1 and 0 at least one starting structure didn't settle, or rearranged the whole cell, and is left out. At a charge of 0 or above, the vacancy's holes can bond the anions around it in many ways. So further starting structures brought those anions together, or moved one towards the empty site. The most promising new structures, if any, were also relaxed in r²SCAN, and count where it finds them clearly lower. A still lower one isn't ruled out.", "These further numbers aren't settled. A state at a charge of +1 isn't counted, since this method can't put a further, loosely held hole on the same footing as the trapped first one. A state at a charge of +3 isn't counted, since the whole cell rearranged. If they are counted, then by r²SCAN's own states, at +4, +3, +2, +1, 0, −1 and −2, without the trapped one, (+2/+1) lies 0.56 eV above the valence-band top, (+1/0) lies 0.56 eV above the valence-band top and the uncounted state at a charge of +3 misses being stable by 0.12 eV."], "on_the_method": {"known_error": "This sort of defect wasn't checked systematically, but donors' levels deeper than 0.1 eV were 0.4 eV from measured ones on average, and anion vacancies' 0.6 eV; formation energies were 0.5 eV off for Schottky and Frenkel pairs, nearly all in halides, and a like calculation of neutral oxygen vacancies was 0.8 eV off."}}, "run_times": {"this_property": ["Our DFT code, r²SCAN single point (14 atoms, 36 k-points): 10 s on 4 vCPUs (AMD EPYC).", "Our DFT code, HSE06 single point with band energies (14 atoms, 16 k-points, bands at 2 k-points): 41 s on 16 vCPUs (AMD EPYC).", "Our DFT code, r²SCAN single point with band energies (14 atoms, 54 k-points, bands at 4 k-points): 9 s on 4 vCPUs (AMD EPYC).", "Our DFT code, r²SCAN DFPT Γ-point phonons, permittivity and Born charges with their ground state (14 atoms, 36 k-points, further k-points of its own for the field's response): 23 s on 16 vCPUs (AMD EPYC).", "pydefect, finite-size charge corrections, 44 runs: 2 to 3 s each on 4 vCPUs (Intel Xeon), summing to 99 s.", "Its runs, timed or not, include those on the perfect crystal, and any on an element, but not those behind its hull of competing phases."]}}